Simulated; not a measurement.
{"series": "Guests making the same hops into vacancies of amorphous Ni₅₅W₄₅, in which only the guest changes", "guest": "In", "host": "amorphous Ni₅₅W₄₅", "what": "One In atom on a site of Ni or W, hopping into a vacancy of that site's element beside it. A real glass needn't diffuse by vacancies, which can close up, above all when it's warm.", "method": "Plane-wave PAW DFT in our DFT code, in neutral cells at the host's own lattice, with a Gaussian smearing of 0.1 eV and no vibrational terms. r²SCAN relaxed the atoms to about 0.025 eV/Å, and ran climbing-image elastic bands to 0.06, at the one k-point (¼, ¼, ¼) and without the program's default test that a top has only one unstable direction. Its energies are single points with a search for lower electronic states, on a shifted 2×2×2 mesh, with a smooth cutoff centred on 510 eV, and are extrapolated to no smearing. PBEsol and RPBE have the same structures, scaled to the host's volume in that functional, with no relaxation or search of their own, so a very low barrier can come out negative. They start from r²SCAN's state, or for a foreign guest from V to Ni afresh, with a moment on it.", "search": "The learned potential PET-MAD-S 1.6 tried 24 random vacancies, each with up to three of its nearest like atoms. 18 stayed open at both ends of a hop with a barrier, and each took its easiest such hop. r²SCAN ran 12 of them for the host's own atom, and these are among those that it confirmed. So they aren't a fair sample of all its sites, and probably favour that atom over a guest. A guest starts from that atom's band. The potential also relaxed three bowed paths for it, and r²SCAN ran the lowest that went another way, if that was about as low. Other neighbours' hops, and the vacancy's way back round the guest, weren't tried.", "definitions": "The substitution energy is that of exchanging a host atom for the guest, with both elements as reservoirs. It and the binding count from any lower state to which the host relaxed once its atom was put back (host_settled_by_eV). A vacancy's formation energy is against its own element too. The binding is positive where the guest makes the vacancy cheaper to form. The barrier is the path's top over its start. The activation over the host's own atom is the guest's barrier, less that atom's on the same hop and less the binding. An element's reference is its crystal, relaxed in each functional: body-centred tetragonal In; face-centred cubic Ni (μB an atom: 0.7 in r²SCAN, 0.6 in PBEsol, 0.7 in RPBE); body-centred cubic W. A rate is (kT/h) exp(−barrier/kT), with that prefactor assumed, for a guest that is already at the start. It ignores the hop back, and so is no rate of diffusion. Neighbours lie within 0.45 Å of the sum of the two covalent radii. Charges and volumes are Bader's, and are null where the program warned of unstable basins at or beside the guest, and for Be, whose charges proved erratic. Moments are Hirshfeld's, and in a host that is otherwise no magnet a small one on the cell alone may be an artefact. atoms_near lists those within 3.6 Å of the guest, by their x, y and z from it in Å. band is at the one k-point, and gives each image's distance of the guest from its start in Å, and its energy in eV. Of the other bands, an unfinished one was usually stopped as too high, so its top is no saddle, and one to no well ends under 0.05 eV below its top. band's_warnings are the program's own codes. estimated_change_at_a_relaxed_volume_eV comes from the pressures and the bulk modulus, and isn't included in any value.", "lab_check": "This missed its check. In 14 cases in glasses of metals alone, changes between guests in the main method's mean activation over the host's own atom were set against those in measured activation energies of diffusion (Hahn et al., 1987; Dörner and Mehrer, 1991; Sharma et al., 1994; Faupel et al., 2003). They were off by a mean of 0.28 eV, or 99% of their measured size, and 3 of the 6 over 0.3 eV had the right sign. No barrier, binding, substitution energy or vacancy's energy was checked by itself.", "known_errors": "Sites differ, and one guest's barriers in one host scatter by a median 60% of their mean. A missed path leaves a barrier too high. Twice as many bowed paths from another seed moved 48 barriers by a mean of 0.000 eV (0.0% of their mean size). Going from the one k-point to the mesh moved 1309 barriers of voids and vacancies by a mean of 0.05 eV (5% of their mean size), and a 3×3×3 mesh then moved 16 voids' barriers by a mean of 0.02 eV (1% of their mean size). VASP's r²SCAN, on the same structures, differed from 23 barriers by a mean of 0.005 eV (0.5% of their mean size). The test of a top's order left 13 voids' barriers unchanged, 12 of them in metallic glasses. Three more, in trial cells of nitrides, gave no comparison, as the repeat found a lower start. No larger cell was tried.", "the_host": {"cells": "3 periodic cells with no surface, chosen from four or five for a low energy and no strong Bragg peak, though so small a cell can be partly ordered or demixed. Learned potentials quenched them from the melt (NEP89, under 1 GPa, at about 2 and 30 K/ps; PET-MAD-S 1.6 at about 60 K/ps). The learned PET-MAD-S 1.6 annealed each briefly and kept whichever of 520 or more local disturbances, swaps of unlike atoms among them, lowered it, and r²SCAN relaxed it to about zero stress. Such a glass can still settle further, and a deposited film can be more porous, less pure or crystalline.", "atoms_in_a_cell": {"Ni": 55, "W": 45}, "in_r²SCAN_without_spin": {"density_g_cm3": 14.75, "one_cell's_rough_bulk_modulus_GPa": 280, "states_at_the_Fermi_level_per_eV_and_atom": 0.85, "mean_Bader_charges_e": {"Ni": -0.38, "W": 0.46}}}, "over_the_hops": {"on_Ni_sites": {"substitution_energy_eV": {"count": 3, "mean": {"r²SCAN": 1.25, "PBEsol": 1.35, "RPBE": 1.44}, "r²SCAN's_range": [0.51, 1.68], "r²SCAN's_standard_error": 0.37, "methods'_agreement_beyond_0.05_eV": {"on_each_member's_sign": {"agree": 3, "disagree": 0}, "on_each_pair's_order": {"agree": 2, "disagree": 0, "too_close_to_tell": 1}}}, "binding_to_the_vacancy_eV": {"count": 1, "mean": {"r²SCAN": -0.43, "PBEsol": -0.45, "RPBE": -0.37}, "methods'_agreement_beyond_0.05_eV": {"on_each_member's_sign": {"agree": 1, "disagree": 0}}}, "barrier_eV": null, "activation_over_the_host's_own_atom_eV": null}, "on_W_sites": {"substitution_energy_eV": {"count": 1, "mean": {"r²SCAN": 0.82, "PBEsol": 0.84, "RPBE": 1.0}, "methods'_agreement_beyond_0.05_eV": {"on_each_member's_sign": {"agree": 1, "disagree": 0}}}, "binding_to_the_vacancy_eV": {"count": 1, "mean": {"r²SCAN": 0.7, "PBEsol": 0.59, "RPBE": 0.64}, "methods'_agreement_beyond_0.05_eV": {"on_each_member's_sign": {"agree": 1, "disagree": 0}}}, "barrier_eV": {"count": 1, "mean": {"r²SCAN": 0.17, "PBEsol": 0.19, "RPBE": 0.16}, "methods'_agreement_beyond_0.05_eV": {"on_each_member's_sign": {"agree": 1, "disagree": 0}}}, "activation_over_the_host's_own_atom_eV": {"count": 1, "mean": {"r²SCAN": -1.48, "PBEsol": -1.34, "RPBE": -1.39}, "methods'_agreement_beyond_0.05_eV": {"on_each_member's_sign": {"agree": 1, "disagree": 0}}}}}, "hops": [{"hop": 1, "cell": 2, "between_sites_of": "Ni", "no_barrier": "From both sites the guest relaxed to within 1 Å of one place, so it makes no hop between them.", "no_binding": "The guest's places with and without the vacancy are 1.9 Å apart, so the difference between two sites would count as binding.", "doubts": ["At the start, the guest lies over 1 Å from its place in the hop of the host's own atom."], "substitution_energy_eV": {"r²SCAN": 1.55, "PBEsol": 1.67, "RPBE": 1.74}, "barrier_of_the_host's_own_atom_eV": {"r²SCAN": 0.3, "PBEsol": 0.24, "RPBE": 0.23}, "vacancy's_formation_energy_with_no_guest_eV": {"r²SCAN": 2.0, "PBEsol": 2.16, "RPBE": 1.98}, "in_r²SCAN": {"with_no_vacancy": {"distance_from_the_site_Å": 0.3, "neighbours": {"Ni": {"count": 5, "shortest_Å": 2.49, "mean_Å": 2.56}, "W": {"count": 7, "shortest_Å": 2.72, "mean_Å": 2.9}}, "charge_e": 0.17, "volume_Å³": 14.8, "moment_μB": 0.0}, "at_the_start": {"neighbours": {"Ni": {"count": 6, "shortest_Å": 2.48, "mean_Å": 2.75}, "W": {"count": 8, "shortest_Å": 2.86, "mean_Å": 3.04}}, "charge_e": 0.4, "volume_Å³": 15.7, "moment_μB": 0.0, "atoms_near": "Ni -2.03 0.05 -1.43; Ni 0.68 2.07 1.42; Ni 1.39 -1.70 -1.41; Ni -1.64 -1.81 1.41; W 2.60 1.19 -0.09; W -0.99 -2.35 -1.37; Ni -1.36 1.05 2.36; W -1.61 2.43 0.18; W 0.31 -0.63 2.88; W 2.57 -1.20 0.85; Ni 1.58 0.26 -2.65; W -3.11 0.28 0.75; W 0.62 -3.01 0.99; W 0.88 2.93 -1.21"}}}, {"hop": 2, "cell": 2, "between_sites_of": "W", "doubts": ["Some of these results are doubtful; see the notes after them."], "barrier_eV": {"r²SCAN": 0.17, "PBEsol": 0.19, "RPBE": 0.16}, "end_over_start_eV": {"r²SCAN": 0.18, "PBEsol": 0.16, "RPBE": 0.17}, "substitution_energy_eV": {"r²SCAN": 0.82, "PBEsol": 0.84, "RPBE": 1.0}, "binding_to_the_vacancy_eV": {"r²SCAN": 0.7, "PBEsol": 0.59, "RPBE": 0.64}, "activation_over_the_host's_own_atom_eV": {"r²SCAN": -1.48, "PBEsol": -1.34, "RPBE": -1.39}, "barrier_of_the_host's_own_atom_eV": {"r²SCAN": 0.96, "PBEsol": 0.93, "RPBE": 0.91}, "vacancy's_formation_energy_with_no_guest_eV": {"r²SCAN": 1.84, "PBEsol": 1.93, "RPBE": 1.64}, "log10_of_the_hop's_rate_per_s": {"100 °C": {"r²SCAN": 10.5, "PBEsol": 10.4, "RPBE": 10.7, "spread": 0.3}, "400 °C": {"r²SCAN": 11.8, "PBEsol": 11.7, "RPBE": 11.9, "spread": 0.2}}, "in_r²SCAN": {"with_no_vacancy": {"distance_from_the_site_Å": 0.2, "neighbours": {"Ni": {"count": 3, "shortest_Å": 2.55, "mean_Å": 2.59}, "W": {"count": 9, "shortest_Å": 2.8, "mean_Å": 2.98}}, "charge_e": 0.25, "volume_Å³": 15.7, "moment_μB": 0.0}, "at_the_start": {"neighbours": {"Ni": {"count": 5, "shortest_Å": 2.59, "mean_Å": 2.75}, "W": {"count": 6, "shortest_Å": 2.86, "mean_Å": 2.99}}, "charge_e": 0.32, "volume_Å³": 17.4, "moment_μB": 0.0, "atoms_near": "Ni -1.28 -2.24 -0.18; Ni 1.02 1.24 -2.07; Ni 0.93 2.49 0.18; W -2.09 -0.48 1.89; Ni -1.31 0.60 -2.49; W 2.79 0.74 0.16; W 0.39 0.91 2.74; W -2.88 -0.32 -0.63; Ni 1.94 -1.41 1.80; W 0.55 -2.11 -2.07; W -0.19 -2.22 2.44; Ni 2.72 -0.62 -2.00"}, "at_the_top": {"neighbours": {"Ni": {"count": 7, "shortest_Å": 2.47, "mean_Å": 2.86}, "W": {"count": 5, "shortest_Å": 2.79, "mean_Å": 2.99}}, "charge_e": 0.39, "volume_Å³": 17.3, "moment_μB": 0.0, "atoms_near": "Ni 1.79 1.69 0.10; Ni 1.65 0.23 -2.01; Ni -0.70 -0.32 -2.58; W -2.36 -1.31 -0.69; W -1.51 -1.44 1.88; W 1.09 -0.05 2.70; Ni -2.43 1.06 -1.39; Ni -2.80 0.74 0.97; Ni -0.59 -3.03 -0.23; Ni -1.16 0.97 2.71; W 0.03 2.15 -2.27; Ni -1.34 2.87 -0.15; Ni 0.31 2.81 1.73; W 3.31 -0.28 0.20"}, "moving_most_across_the_top": "the guest", "at_the_end": {"neighbours": {"Ni": {"count": 8, "shortest_Å": 2.47, "mean_Å": 2.77}, "W": {"count": 5, "shortest_Å": 2.81, "mean_Å": 2.98}}, "charge_e": 0.4, "volume_Å³": 16.4, "moment_μB": 0.0}, "jump_Å": 1.57, "neighbours_left_behind": 4, "other_atoms_that_moved_over_1_Å": [], "band": [[0.0, 0.0], [0.2, 0.02], [0.6, 0.1], [0.8, 0.16], [1.1, 0.19], [1.4, 0.19], [1.6, 0.16]], "moved_with_spin": false, "rise_in_the_cell's_pressure_from_start_to_top_GPa": 0.19, "estimated_change_at_a_relaxed_volume_eV": {"barrier": 0.0}}, "notes_on_the_results": {"doubts": ["The end lies under 0.05 eV below the top, on the band or in the single points, so the guest may fall straight back."]}}, {"hop": 3, "cell": 3, "between_sites_of": "Ni", "no_barrier": "From both sites the guest relaxed to within 1 Å of one place, so it makes no hop between them.", "substitution_energy_eV": {"r²SCAN": 0.51, "PBEsol": 0.58, "RPBE": 0.77}, "binding_to_the_vacancy_eV": {"r²SCAN": -0.43, "PBEsol": -0.45, "RPBE": -0.37}, "barrier_of_the_host's_own_atom_eV": {"r²SCAN": 1.86, "PBEsol": 1.93, "RPBE": 1.76}, "vacancy's_formation_energy_with_no_guest_eV": {"r²SCAN": 0.44, "PBEsol": 0.55, "RPBE": 0.38}, "host_settled_by_eV": {"r²SCAN": 0.02}, "in_r²SCAN": {"with_no_vacancy": {"distance_from_the_site_Å": 0.1, "neighbours": {"Ni": {"count": 7, "shortest_Å": 2.48, "mean_Å": 2.63}, "W": {"count": 7, "shortest_Å": 2.75, "mean_Å": 2.99}}, "charge_e": 0.32, "volume_Å³": 14.6, "moment_μB": 0.0}, "at_the_start": {"neighbours": {"Ni": {"count": 5, "shortest_Å": 2.54, "mean_Å": 2.65}, "W": {"count": 7, "shortest_Å": 2.69, "mean_Å": 2.87}}, "charge_e": 0.14, "volume_Å³": 15.4, "moment_μB": 0.0, "atoms_near": "Ni -1.95 0.76 -1.44; Ni 2.35 0.41 -0.95; Ni 1.17 -1.63 -1.61; Ni 0.26 0.60 -2.55; W 1.81 1.18 1.60; W -2.30 -1.50 0.26; W 0.69 -2.68 0.66; W -2.35 0.83 1.38; W 0.80 2.52 -1.19; Ni -0.48 2.73 0.86; W -0.35 -1.23 2.62; W -1.28 -1.83 -2.19; Ni -0.43 1.32 2.82"}}}, {"hop": 4, "cell": 3, "between_sites_of": "Ni", "no_barrier": "From both sites the guest relaxed to within 1 Å of one place, so it makes no hop between them.", "no_binding": "The guest's places with and without the vacancy are 2.1 Å apart, so the difference between two sites would count as binding.", "doubts": ["At the start, the guest lies over 1 Å from its place in the hop of the host's own atom."], "substitution_energy_eV": {"r²SCAN": 1.68, "PBEsol": 1.79, "RPBE": 1.79}, "barrier_of_the_host's_own_atom_eV": {"r²SCAN": 0.22, "PBEsol": 0.19, "RPBE": 0.18}, "vacancy's_formation_energy_with_no_guest_eV": {"r²SCAN": 1.72, "PBEsol": 1.87, "RPBE": 1.65}, "host_settled_by_eV": {"r²SCAN": 0.02}, "in_r²SCAN": {"with_no_vacancy": {"distance_from_the_site_Å": 0.3, "neighbours": {"Ni": {"count": 7, "shortest_Å": 2.4, "mean_Å": 2.63}, "W": {"count": 5, "shortest_Å": 2.69, "mean_Å": 2.78}}, "charge_e": 0.13, "volume_Å³": 14.7, "moment_μB": 0.0}, "at_the_start": {"neighbours": {"Ni": {"count": 4, "shortest_Å": 2.4, "mean_Å": 2.55}, "W": {"count": 7, "shortest_Å": 2.74, "mean_Å": 2.88}}, "charge_e": 0.12, "volume_Å³": 15.5, "moment_μB": 0.0, "atoms_near": "Ni -1.19 2.05 0.37; Ni 0.21 -2.30 0.94; Ni -0.43 -2.02 -1.45; W -1.24 -0.16 2.43; W 2.30 -1.44 -0.50; Ni 1.64 -0.89 2.09; W 1.03 -0.28 -2.60; W -1.81 0.19 -2.15; W 1.44 2.34 -0.66; W 0.91 1.68 2.14; Ni 2.99 0.77 1.10; W -2.11 -2.47 0.66; Ni -3.34 1.08 -0.21"}}}], "run_times": ["r²SCAN relaxations and elastic bands in our DFT code, for a hop into a vacancy, 4 runs (99 atoms): 25 to 39 s each on one H200.", "searches for lower electronic states, and single points in r²SCAN, PBEsol and RPBE, in our DFT code, 6 runs (99 to 100 atoms): 46 to 142 s each on one H200.", "a search for paths on the learned potential PET-MAD-S 1.6, 4 runs (99 atoms): 37 to 228 s each on 4 vCPUs (AMD EPYC, Intel Xeon).", "r²SCAN relaxations and elastic bands in our DFT code, for a hop into a vacancy, 4 runs (99 atoms): 15 to 28 s each on one H100.", "searches for lower electronic states, and single points in r²SCAN, PBEsol and RPBE, in our DFT code, 11 runs (99 to 100 atoms): 37 to 121 s each on one H100.", "r²SCAN relaxations in our DFT code, of a guest on the host's site, 4 runs (100 atoms): 186 to 286 s each on 8 vCPUs (AMD EPYC 9755).", "r²SCAN relaxation of an element's crystal in our DFT code, 3 runs (1 atoms): 7 to 19 s each on 8 vCPUs (AMD EPYC).", "PBEsol relaxation of an element's crystal in our DFT code, 3 runs (1 atoms): 7 to 16 s each on 8 vCPUs (AMD EPYC).", "RPBE relaxation of an element's crystal in our DFT code, 3 runs (1 atoms): 8 to 20 s each on 8 vCPUs (AMD EPYC)."]}